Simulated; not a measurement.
{"formula": "Y4IrSi3", "space_group": "Pmm2", "property": "relaxed structure and formation energy", "method": {"name": "r²SCAN", "program": "dft", "known_error": "On alloys and other crystals with few anions or none in our tests, it missed measured formation enthalpies by 0.05 eV per atom and volumes by 1.5% on average. Its competing phases and elements may have used any of our builds. Put on one zero, their energies agreed within 0.13 meV per atom in nine of ten, but about one magnetic run in fifty ended in another state."}, "notes": ["A learned potential took the relaxation's first steps, and DFT finished it. No distortion of lower symmetry was looked for, except any that an order of spins or orbitals brings, so the crystal may be unstable against one.", "The values with spin–orbit coupling rest on a further run, with no atom moved and the spins started along c. All the others leave it out.", "The hull is built from a list of measured and predicted phases of these elements, in the same method. Most of those were relaxed by a learned potential and then loosely by DFT, which in a few left the potential's cell as it was.", "In our tests the cohesive energies of 22 transition metals missed by 0.4 eV per atom on average, and a compound carries its elements' errors in proportion.", "The states at the Fermi level are averaged over about 0.1 eV.", "A label such as Y1 counts that element's sites, in the structure's order.", "The formation energy is relative to hcp Y (ferromagnetic in r²SCAN, unlike the real metal; the moments lower that metal by about 40 meV per Y atom), fcc Ir and diamond Si.", "Our list of phases has no other structure of this formula, so none was compared."], "caution": "Some of these results are doubtful; see the notes after them.", "structure": {"cell": {"a": 3.844, "b": 4.257, "c": 10.714}, "sites": [["Y", "1a", 0, 0, 0], ["Y", "1b", 0, 0.5, 0.4989], ["Y", "1c", 0.5, 0, 0.714], ["Y", "1d", 0.5, 0.5, 0.2189], ["Ir", "1a", 0, 0, 0.2824], ["Si", "1b", 0, 0.5, 0.7822], ["Si", "1c", 0.5, 0, 0.4262], ["Si", "1d", 0.5, 0.5, 0.925]], "relaxed_in": "r²SCAN", "before_relaxation": {"source": "a calculated one from the Alexandria database", "space_group": "Pmm2", "cell": {"a": 3.852, "b": 4.261, "c": 10.709}, "sites": [["Y", "1a", 0, 0, 0], ["Y", "1b", 0, 0.5, 0.4984], ["Y", "1c", 0.5, 0, 0.7138], ["Y", "1d", 0.5, 0.5, 0.2183], ["Ir", "1a", 0, 0, 0.2826], ["Si", "1b", 0, 0.5, 0.7809], ["Si", "1c", 0.5, 0, 0.4292], ["Si", "1d", 0.5, 0.5, 0.9247]]}}, "values": {"formation_energy_eV_per_atom": -0.904, "energy_above_hull_meV_per_atom": 43, "cohesive_energy_eV_per_atom": 5.6, "band_gap_eV": 0.0, "states_at_fermi_level_per_eV_per_atom": 0.61, "unenhanced_sommerfeld_coefficient_mJ_per_K2_per_mol_of_atoms": 1.43, "density_g_per_cm3": 5.99, "volume_Å3_per_atom": 21.91, "magnetic_order": "ferromagnetic", "kind_of_order_is_decided_in_this_method": false, "net_moment_μB_per_formula_unit": 0.42, "formation_energy_with_spin_orbit_eV_per_atom": -0.901, "band_gap_with_spin_orbit_eV": 0.0, "states_at_fermi_level_with_spin_orbit_per_eV_per_atom": 0.6, "dimensions_of_bonding": 3, "is_polar": true, "nearest_neighbours_Å": {"Ir–Si": 2.46, "Si–Si": 2.46, "Y–Ir": 2.95, "Y–Si": 2.96}, "neighbours": {"Y1": "6 Si (4 at 2.98 and 2 at 3.16 Å), 1 Ir at 3.03 Å and 6 Y (2 at 3.62 and 4 at 3.70 Å)", "Y2": "5 Si (4 at 2.97 and 1 at 3.04 Å), 2 Ir at 3.15 Å and 6 Y (2 at 3.56 and 4 at 3.68 Å)", "Y3": "7 Si (4 at 2.96, 1 at 3.08 and 2 at 3.10 Å) and 6 Y (2 at 3.62 and 4 at 3.68 Å)", "Y4": "4 Ir at 2.95 Å, 3 Si (2 at 3.08 and 1 at 3.15 Å) and 6 Y (2 at 3.56 and 4 at 3.70 Å)", "Ir": "2 Si at 2.46 Å (103° apart) and 7 Y (4 at 2.95, 1 at 3.03 and 2 at 3.15 Å)", "Si1 and Si3": "2 Si at 2.46 Å (103° apart) and 7 Y at 2.96 to 3.16 Å", "Si2": "2 Ir at 2.46 Å (103° apart) and 7 Y (4 at 2.97 and 3 at 3.08 Å)"}, "shortest_distances_of_other_pairs_Å": {"Ir–Ir": 3.84}, "lowest_mixture_of_other_formulas": [{"formula": "Y3Ir2Si2", "space_group": "Cmcm", "share_of_atoms": 0.438, "formation_energy_eV_per_atom": -1.074, "structure_is_by_analogy": true}, {"formula": "YSi", "space_group": "Cmcm", "share_of_atoms": 0.312, "formation_energy_eV_per_atom": -0.9, "structure_is_from": "the Materials Project"}, {"formula": "Y5Si3", "space_group": "P6_3/mcm", "share_of_atoms": 0.25, "formation_energy_eV_per_atom": -0.784, "structure_is_from": "the Materials Project"}], "energy_above_that_mixture_meV_per_atom": 43}, "notes_on_the_results": {"notes": ["The relaxed crystal is itself among the listed phases, one from Alexandria.", "The magnetic order is undecided, since the lowest states are too close to rank with confidence. DFT often gives a metal weak moments that the real one lacks, so this one's may not be real."]}, "run_times": {"relaxation_and_ground_state": ["The learned potential PET-MAD, first guess at the structure, which DFT may not use (8 atoms): 15 s on 4 vCPUs (AMD EPYC).", "r²SCAN single point, 8 runs (8 atoms): from 12 s (192 k-points, light settings) to 33 s (192 k-points, spin-polarised, light settings) on 4 vCPUs (AMD EPYC), summing to 3.4 min.", "r²SCAN single point, 5 runs (spin-polarised): from 18 s (16 atoms, 96 k-points, light settings) to 27 s (8 atoms, 528 k-points) on 16 vCPUs (AMD EPYC), summing to 2.0 min.", "r²SCAN relaxation, 3 runs (8 atoms, 5 steps): from 12 s (240 k-points) to 33 s (240 k-points, spin-polarised) on 16 vCPUs (AMD EPYC), summing to 61 s.", "r²SCAN single point with band energies (8 atoms, 528 k-points, bands at 243 k-points, spin-polarised): 46 s on 16 vCPUs (AMD EPYC).", "r²SCAN single point with density of states (8 atoms, 120 k-points, 960-point k-mesh for the density of states, spin-polarised): 23 s on 16 vCPUs (AMD EPYC).", "r²SCAN+SOC single point with density of states (8 atoms, 120 k-points, 960-point k-mesh for the density of states): 50 s on 16 vCPUs (AMD EPYC).", "Together these used 94 vCPU-minutes."]}}